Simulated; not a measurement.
{"formula": "Zr2PdAu", "space_group": "Pmc2_1", "property": "Mössbauer parameters", "of": {"nucleus": "197Au"}, "method": {"name": "r²SCAN", "program": "dft", "known_error": "Those of linear gold(I) were 11 to 38% too small, and those of square-planar gold(III) up to 1.9 mm/s off, most of all where the measured one is near zero. These runs use the DFT code's usual PAW data, as the ground state did."}, "notes": ["The hyperfine field rests on the calculated magnetic order, leaves out its orbital and dipolar parts, which can be as large, and isn't given as a value. It has hardly been tested at this nucleus, and may be several times off.", "Spin–orbit coupling is left out, which can move the gradients at and beside Au. In our tests it moved some heavy elements' by next to nothing, and Bi's in Bi₂Se₃ by over half.", "The gradients are those of the magnetic state, whose order, uneven filling of the orbitals or slight distortion can give a site a gradient or an asymmetry that the structure's symmetry forbids.", "The line was fitted to shifts from −1.47 to +2.45 mm/s, so one outside that range may be further off."], "caution": "The crystal's structure or ground state is in some doubt; see the notes after the results.", "values": {"sites": {"Au": {"isomer_shift_mm_per_s": null, "quadrupole_splitting_mm_per_s": 2.75, "Vzz_1e21_V_per_m2": 25.9, "asymmetry": 0.1, "Vzz_axis": "at 85° to its shortest bond (to Pd)", "contact_hyperfine_field_T": null}}}, "structure": {"cell": {"a": 4.42, "b": 5.562, "c": 6.405}, "sites": [["Zr", "2a", 0, 0.1218, 0], ["Zr", "2b", 0.5, 0.3974, 0.343], ["Pd", "2a", 0, 0.4007, 0.6239], ["Au", "2b", 0.5, 0.0971, 0.715]], "relaxed_in": "r²SCAN", "starting_structure": "a guess, made by putting other elements into another crystal's structure, and relaxing or resizing it with learned potentials"}, "ground_state": {"method": "r²SCAN", "program": "dft", "energy_above_hull_meV_per_atom": 21, "magnetic_order": "ferromagnetic", "kind_of_order_is_decided_in_this_method": false}, "notes_on_the_results": {"notes": ["The parameters are for atoms at rest. Velocities are for the γ ray of 77.3 keV. The splitting has the sign of eQVzz, for the ground level's tabulated quadrupole moment Q of +547 mb (Stone, IAEA, INDC(NDS)-0833, 2021).", "At Au the isomer shift comes out as +6.58 mm/s.", "At Au the calculation gives a contact hyperfine field of −6.9 T, counted as positive along the crystal's net spin moment.", "By Löwdin's projections in the DFT code, Au's d orbitals hold 9.47 electrons, and dxy + dx²−y² − (dxz + dyz)/2 − dz² is −0.05, with z along the axis of Vzz. These counts move charge from anions to cations, so they compare only between sites with like neighbours, and to about 0.03 electron. A positive imbalance makes Vzz more positive, but uneven p orbitals, which aren't counted, often outweigh it.", "The isomer shift is against a source in Pt, from the density at the nucleus by a straight line that is fitted to the measured shifts of 12 sites. It misses those by nearly a fifth of their range, so the shift isn't given as a value.", "The remaining notes are on the crystal's structure and ground state.", "The magnetic order is undecided, since the lowest states are too close to rank with confidence. DFT often gives a metal weak moments that the real one lacks, so this one's may not be real."]}, "run_times": {"this_property": ["r²SCAN single point with electric field gradients (8 atoms, 2,520 k-points, spin-polarised): 5.4 min on 16 vCPUs (Intel Xeon).", "r²SCAN single point with electric field gradients on a coarser k-mesh as a check (8 atoms, 1,120 k-points, spin-polarised): 3.1 min on 16 vCPUs (Intel Xeon).", "r²SCAN single point (8 atoms, 588 k-points, spin-polarised): 78 s on 16 vCPUs (AMD EPYC).", "Together these used 2.6 vCPU-hours."]}}